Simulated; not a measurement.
{"formula": "Ba3Sn2", "space_group": "P4_32_12", "property": "Seebeck coefficient against doping and temperature", "of": {"carriers": "electrons"}, "method": {"name": "Boltzmann equation at a constant relaxation time, on r²SCAN's bands with spin–orbit coupling", "program": "The DFT code and BoltzTraP2 26.3.1", "known_error": "In our tests on 18 doped crystals with gaps under 1 eV in r²SCAN, it missed 76 measured coefficients by 24 μV/K in the median, and nine in ten by under 100. Our checks add no k-points between the lines that a note describes, so a value can occasionally be off by several times what they show, above all where many bands cross near an edge, as in a supercell."}, "notes": ["The undoped values hang on the gap, and the coefficient above all on the assumption that electrons and holes have the same relaxation time. At 300 K they hold only for a perfect crystal, since a real one's defects can outnumber so few carriers.", "Each mass is that of one parabolic band with as many electrons and the same conductivity or Seebeck coefficient. Those are of the electrons alone, and count the undoped crystal's own among them.", "The values without an axis are for grains of all orientations side by side.", "While one sign of carrier conducts, the coefficient depends on how the relaxation time changes with energy, and not on its length. The second set of values has scattering in proportion to the density of states, which in doped crystals missed measurements by more, nearly always falling short, and sometimes had the wrong sign.", "The highest power factor is sought among the dopings of 10¹⁷ to 10²¹ per cm³ that give the coefficient the carriers' own sign, and leave the Fermi level within 0.5 eV of the gap.", "Doping only moves the Fermi level in the static crystal's bands, which is crude at 10²¹ per cm³. Phonon drag and polarons are left out, and whether the crystal can be so doped or so heated isn't calculated."], "caution": "Some of these results are doubtful; see the notes after them.", "structure": {"cell": {"a": 6.68, "c": 18.021}, "sites": [["Ba", "4a", 0.1765, 0.1765, 0], ["Ba", "8b", 0.0834, 0.3411, 0.386], ["Sn", "8b", 0.0851, 0.1723, 0.7974]], "relaxed_in": "r²SCAN", "starting_structure": "a calculated one from the Materials Project"}, "values": {"net_doping_per_cm3": [1e+18, 1e+19, 1e+20, 1e+21], "seebeck_coefficient_microvolt_per_K": {"300 K": [-606, -408, -212, -59], "600 K": [-298, -470, -294, -113], "900 K": [-106, -176, -316, -159]}, "seebeck_coefficient_with_scattering_by_density_of_states_microvolt_per_K": {"300 K": [-575, -377, -182, 25], "600 K": [-407, -434, -246, -55], "900 K": [-203, -247, -281, -110]}, "seebeck_coefficient_by_axis_microvolt_per_K": {"a": {"300 K": [-601, -403, -209, -58], "600 K": [-313, -470, -292, -112], "900 K": [-106, -176, -316, -160]}, "c": {"300 K": [-617, -419, -221, -61], "600 K": [-264, -472, -298, -115], "900 K": [-105, -174, -315, -156]}}, "conductivity_over_relaxation_time_1e18_per_ohm_m_s": {"300 K": [0.02, 0.2, 1.9, 11], "600 K": [0.033, 0.12, 1.1, 7.7], "900 K": [0.28, 0.3, 0.81, 6.0]}, "conductivity_over_relaxation_time_by_axis_1e18_per_ohm_m_s": {"a": {"300 K": [0.022, 0.22, 2.0, 11], "600 K": [0.034, 0.12, 1.2, 8.0], "900 K": [0.29, 0.31, 0.85, 6.3]}, "c": {"300 K": [0.017, 0.17, 1.6, 9.9], "600 K": [0.03, 0.11, 0.99, 7.1], "900 K": [0.26, 0.27, 0.74, 5.5]}}, "undoped_seebeck_coefficient_microvolt_per_K": {"300 K": -303, "600 K": -148, "900 K": -97}, "undoped_seebeck_coefficient_with_scattering_by_density_of_states_microvolt_per_K": {"300 K": -593, "600 K": -320, "900 K": -197}, "undoped_seebeck_coefficient_by_axis_microvolt_per_K": {"a": {"300 K": -402, "600 K": -167, "900 K": -97}, "c": {"300 K": null, "600 K": -106, "900 K": -96}}, "undoped_conductivity_over_relaxation_time_1e18_per_ohm_m_s": {"300 K": 3.8e-05, "600 K": 0.029, "900 K": 0.28}, "undoped_conductivity_over_relaxation_time_by_axis_1e18_per_ohm_m_s": {"a": {"300 K": 3.9e-05, "600 K": 0.029, "900 K": 0.29}, "c": {"300 K": 3.7e-05, "600 K": 0.028, "900 K": 0.26}}, "undoped_carriers_of_each_sign_per_cm3": {"300 K": 1200000000000000.0, "600 K": 1.6e+18, "900 K": 2.2e+19}, "fermi_level_above_the_conduction_band_bottom_eV": {"300 K": [-0.13, -0.07, 0.0, 0.1], "600 K": [-0.28, -0.2, -0.08, 0.07], "900 K": [-0.29, -0.27, -0.17, 0.03]}, "conductivity_mass_in_electron_masses": {"300 K": [1.4, 1.4, 1.5, 2.6], "600 K": [2.5, 2.5, 2.6, 3.7], "900 K": [3.6, 3.6, 3.7, 4.7]}, "seebeck_mass_in_electron_masses": {"300 K": [2.4, 2.4, 2.3, 2.0], "600 K": [2.3, 2.3, 2.3, 2.1], "900 K": [2.3, 2.3, 2.3, 2.2]}, "highest_power_factor_over_relaxation_time_1e10_W_per_m_K2_s": {"300 K": 8.9, "600 K": 13, "900 K": 16}, "doping_at_that_power_factor_per_cm3": {"300 K": 2e+20, "600 K": 4e+20, "900 K": 7e+20}, "seebeck_coefficient_at_that_power_factor_microvolt_per_K": {"300 K": -175, "600 K": -187, "900 K": -184}, "gap_of_these_bands_eV": 0.61}, "ground_state": {"method": "r²SCAN", "program": "dft", "energy_above_hull_meV_per_atom": 0, "magnetic_order": "none"}, "notes_on_the_results": {"notes": ["The undoped crystal's own electrons and holes change the coefficient by 10 μV/K or more up to 10¹⁹ per cm³ at 600 K and up to 10²⁰ at 900 K, and the second set's often at heavier doping and lower temperature too. Those values hang on the gap, and on giving electrons and holes the same relaxation time. r²SCAN usually makes a gap too narrow. HSE06 gives these bands a gap of 0.71 eV.", "The bands have a gap of 0.61 eV, against a gap of 0.64 eV without spin–orbit coupling.", "The sums count the calculated bands' states within 1.2 eV of the band edges, with BoltzTraP2's limit on the Fermi function's argument (fd._FD_XMAX) set to 60. For the second set, our script finds the mean squared velocity at each energy in bins of 0.005 meV, on up to eight randomly shifted k-meshes.", "BoltzTraP2 interpolated the bands from 477 k-points that symmetry leaves distinct, and misses further points near the edges by about 2 meV. The crystal's lattice planes lie up to 18.0 Å apart, so each k-point near a band edge was put on a line of 16 across the zone, at right angles to those planes. As a check, the sums were repeated with lines of half as many, and with a Fourier series that is smoother from one line to the next, each time with other random shifts. That changes the given tables of Seebeck coefficients and conductivities by 5% or less, with a coefficient's size taken as at least 86 μV/K and at most 500. Any that it changes by over 5%, or doesn't give, is null, as is an axis's coefficient wherever its conductivity is. So is any mass or power factor that rests on one, or itself changes by over 10%, or whose best doping isn't settled.", "The remaining notes are on the crystal's structure and ground state.", "At its size, the gap in r²SCAN is typically 20 to 40% too narrow, by our tests, and can be under half the real one."]}, "run_times": {"this_property": ["r²SCAN+SOC single point with band energies, 3 runs (20 atoms, 32 k-points): from 57 s (bands at 12 k-points) to 2.8 min (bands at 72 k-points) on 16 vCPUs (AMD EPYC), summing to 5.5 min.", "r²SCAN+SOC single point with band energies, 3 runs (20 atoms, 32 k-points): from 11 min (bands at 131 k-points) to 13 min (bands at 130 k-points) on 16 vCPUs (Intel Xeon), summing to 35 min.", "BoltzTraP2, band interpolation and Boltzmann transport, 3 runs (20 atoms, 52 bands): from 19 s (265 irreducible k-points) to 38 s (477 irreducible k-points) on 4 vCPUs (AMD EPYC), summing to 95 s.", "Together these used 11 vCPU-hours."]}}